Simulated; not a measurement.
{"formula": "AgPd2F6", "space_group": "P4_2/mnm", "property": "a calculation that gave no result", "of": {"calculation": "a fit to the energies of spin orders", "settings": {"transition": "Néel"}}, "method": {"name": "a fit to the energies of spin orders, for the crystal as relaxed in r²SCAN", "program": "The DFT code for the ground state"}, "notes": ["The remaining notes are on the crystal's structure and ground state.", "r²SCAN can choose the wrong magnetic order, or give one to a crystal that really has none."], "caution": "The crystal's structure or ground state is in some doubt; see the notes after the results.", "structure": {"cell": {"a": 4.992, "c": 10.284}, "sites": [["Ag", "2a", 0, 0, 0], ["Pd", "4e", 0, 0, 0.3314], ["F", "4f", 0.3199, 0.3199, 0], ["F", "8j", 0.2903, 0.2903, 0.3218]], "relaxed_in": "r²SCAN", "starting_structure": "a calculated one from the Alexandria database"}, "ground_state": {"method": "r²SCAN", "program": "dft", "energy_above_hull_meV_per_atom": 42, "magnetic_order": "antiferromagnetic"}, "notes_on_the_results": {"notes": ["Like atoms have unlike moments in this crystal, so its orders don't differ by their spins' directions alone.", "The remaining notes are on the crystal's structure and ground state.", "In its magnetic order, a distortion shifts atoms by up to 0.07 Å, which is averaged out in the structure that is given.", "Without a U, the gap in r²SCAN of a compound with moments on an open d shell can be several times too narrow."]}}